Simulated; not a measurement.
{"formula": "Ni2Sb3As", "space_group": "Pm", "property": "Mössbauer parameters", "of": {"nucleus": "121Sb"}, "method": {"name": "r²SCAN", "program": "dft", "known_error": "In our tests its isomer shifts missed 16 measured ones by 0.5 mm/s on average, and its quadrupole couplings missed 83 measured ones of various elements, three of them Sb's, by 10% in the median."}, "notes": ["The parameters are for atoms at rest. Velocities are for the γ ray of 37.13 keV. The coupling is eQVzz, for the ground level's tabulated quadrupole moment Q of −543 mb (Stone, IAEA, INDC(NDS)-0833, 2021). A site's number counts its element's sites in the structure's order.", "The isomer shift is against InSb, from the density at the nucleus by a straight line that is fitted to the measured shifts of 16 sites. In our tests that line put InSb itself at +0.47 mm/s, and not at zero. How well it ranks similar crystals hasn't been tested.", "Spin–orbit coupling is left out, which can move the gradients at and beside Sb. In our tests it moved some heavy elements' by next to nothing, and Bi's in Bi₂Se₃ by over half."], "values": {"sites": {"Sb1": {"isomer_shift_mm_per_s": -0.74, "quadrupole_coupling_mm_per_s": -4.83, "Vzz_1e21_V_per_m2": 11.0, "asymmetry": 0.45, "Vzz_axis": "at 88° to its shortest bond (to Ni)"}, "Sb2": {"isomer_shift_mm_per_s": -0.81, "quadrupole_coupling_mm_per_s": -5.33, "Vzz_1e21_V_per_m2": 12.2, "asymmetry": 0.41, "Vzz_axis": "at 84° to its shortest bond (to Ni)"}, "Sb3": {"isomer_shift_mm_per_s": -1.18, "quadrupole_coupling_mm_per_s": -4.05, "Vzz_1e21_V_per_m2": 9.25, "asymmetry": 0.02, "Vzz_axis": "towards a neighbouring As"}}, "mean_isomer_shift_mm_per_s": -0.91}, "structure": {"cell": {"a": 5.061, "b": 3.808, "c": 6.193, "beta": 91.3}, "sites": [["Ni", "1a", 0, 0, 0], ["Ni", "1b", 0.4735, 0.5, 0.4818], ["Sb", "1a", 0.2005, 0, 0.6338], ["Sb", "1a", 0.7571, 0, 0.3466], ["Sb", "1b", 0.6925, 0.5, 0.8636], ["As", "1b", 0.2665, 0.5, 0.129]], "relaxed_in": "r²SCAN", "starting_structure": "a calculated one from the Open Quantum Materials Database"}, "ground_state": {"method": "r²SCAN", "program": "dft", "energy_above_hull_meV_per_atom": 21, "magnetic_order": "none"}, "notes_on_the_results": {"notes": ["By Löwdin's projections, Sb1's valence shell holds 1.73 s and 3.35 p electrons, of which the p orbital along the axis of Vzz holds 1.02 electrons, and the two across it 1.16 each on average; Sb2's valence shell holds 1.73 s and 3.31 p electrons, of which the p orbital along the axis of Vzz holds 0.99 electrons, and the two across it 1.16 each on average; Sb3's valence shell holds 1.76 s and 3.25 p electrons, of which the p orbital along the axis of Vzz holds 0.98 electrons, and the two across it 1.14 each on average. These counts move charge from anions to cations, so they compare only between sites with like neighbours, and to about 0.03 electron. In our tests an imbalance of under 0.2 electron followed the gradient poorly. In a few test crystals an s electron was worth about −19 mm/s of shift, and a p electron +1."]}, "run_times": {"this_property": ["r²SCAN single point with electric field gradients, 2 runs (6 atoms): 34 s (1,512 k-points) and 79 s (3,328 k-points) on 16 vCPUs (AMD EPYC).", "r²SCAN single point (6 atoms, 720 k-points): 72 s on 4 vCPUs (AMD EPYC).", "Together these used 35 vCPU-minutes."]}}